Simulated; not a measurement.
{"formula": "ZnSnP2", "space_group": "I-42d", "property": "large polarons", "method": {"name": "r²SCAN, by Fröhlich's model and Feynman's solution of it, from the band masses, the Born charges and the vibrations at Γ", "program": "dft", "known_error": "In our tests on six simple semiconductors and halides, the electrons' coupling lay within 20% of the value that follows from measurements in five (listed by Devreese, arXiv:cond-mat/0004497) and was half of it in CuCl (whose measured phonon we took from memory), and holes, edges of d or f bands and compounds of Pb, Bi or Po weren't tested."}, "notes": ["Spin–orbit coupling is left out. Where the edge is made of the p, d or f levels of Sn, it can change a mass severalfold, and the other values change with the mass.", "Masses are in electron masses, at the polar phonons' energy from each band edge, and α is the Fröhlich coupling. The model leaves out short-range forces, which can trap a carrier whatever its α.", "The remaining notes are on the crystal's structure and ground state.", "The gap in r²SCAN is typically 20 to 30% too narrow, by our tests."], "caution": "Some of these results are doubtful; see the notes after them.", "values": {"electron_frohlich_coupling": 0.095, "electron_polaron_binding_meV": 4.0, "electron_polaron_mass_m_e": 0.1, "hole_frohlich_coupling": 0.201, "hole_polaron_binding_meV": 8.4, "hole_polaron_mass_m_e": 0.48, "mean_longitudinal_polar_phonon_meV": 42}, "structure": {"cell": {"a": 5.651, "c": 11.324}, "sites": [["Zn", "4a", 0, 0, 0], ["Sn", "4b", 0, 0, 0.5], ["P", "8d", 0.2283, 0.25, 0.125]], "relaxed_in": "r²SCAN", "starting_structure": "a calculated one from the Materials Project"}, "ground_state": {"method": "r²SCAN", "program": "dft", "energy_above_hull_meV_per_atom": 0, "magnetic_order": "none"}, "notes_on_the_results": {"notes": ["ε∞ is 10.56 and ε₀ is 12.8, and 1/ε∞ − 1/ε₀, as a mean over directions, is 0.0167. The longitudinal polar modes that screen most lie at about 43 meV.", "Electrons, at Γ: the conductivity mass is 0.10, and α uses ⟨√m⟩² = 0.10. Summed over the polar modes, α is 0.10, and with a mean phonon of 42 meV the length √(ħ/2mω) is 30.1 Å. The polaron is bound by 4.0 meV, and its mass is 0.10.", "Holes, at Γ: the conductivity mass is 0.46, and α uses ⟨√m⟩² = 0.44, over 3 bands. Summed over the polar modes, α is 0.20, and with a mean phonon of 42 meV the length √(ħ/2mω) is 14.3 Å. The polaron is bound by 8.4 meV, and its mass is 0.48. By direction and band, the masses run from about 0.082 to 2.3 or more, so one mass stands for them only roughly.", "With so narrow a calculated gap, ε∞ and a light band's mass can be far off, and the polarons' values with them."]}, "run_times": {"this_property": ["r²SCAN DFPT Γ-point phonons, permittivity and Born charges with their ground state (8 atoms, 147 k-points, 256-point k-mesh for the field's response in a reduced basis): 2.8 min on 16 vCPUs (AMD EPYC).", "r²SCAN DFPT permittivity and Born charges with their ground state (8 atoms, 600 k-points, 1,152-point k-mesh for the field's response in a reduced basis): 11 min on 16 vCPUs (Intel Xeon).", "r²SCAN single point with band energies (8 atoms, 75 k-points, bands at 49 k-points): 8 s on 4 vCPUs (AMD EPYC).", "Together these used 3.8 vCPU-hours."]}}